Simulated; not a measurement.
{"formula": "Hf2RuPt5", "space_group": "Pbam", "property": "relaxed structure and formation energy", "method": {"name": "r²SCAN", "program": "our DFT code", "known_error": "On alloys and other crystals with few anions or none in our tests, it missed measured formation enthalpies by 0.05 eV per atom and volumes by 1.5% on average. Its competing phases and elements may have used any of our builds. Put on one zero, their energies agreed within 0.13 meV per atom in nine of ten, but about one magnetic run in fifty ended in another state."}, "notes": ["A learned potential took the relaxation's first steps, and DFT finished it. No distortion of lower symmetry was looked for, except any that an order of spins or orbitals brings, so the crystal may be unstable against one.", "The values with spin–orbit coupling rest on a further run, with no atom moved. All the others leave it out. In our tests on six compounds, our DFT code and VASP differed by 0.01 eV per atom on average in the coupling's effect on the formation energy.", "The hull is built from a list of measured and predicted phases of these elements, in the same method. Most of those were relaxed by a learned potential and then loosely by DFT, which in a few left the potential's cell as it was.", "In our tests the cohesive energies of 22 transition metals missed by 0.4 eV per atom on average, and a compound carries its elements' errors in proportion.", "The states at the Fermi level are averaged over about 0.1 eV.", "A label such as Pt1 counts that element's sites, in the structure's order.", "The formation energy is relative to hcp Hf, hcp Ru and fcc Pt.", "Our list of phases has no other structure of this formula, so none was compared."], "structure": {"cell": {"a": 5.659, "b": 11.319, "c": 3.957}, "sites": [["Hf", "4g", 0.2396, 0.1215, 0], ["Ru", "2b", 0, 0, 0.5], ["Pt", "2d", 0, 0.5, 0.5], ["Pt", "4g", 0.2479, 0.3765, 0], ["Pt", "4h", 0.0068, 0.7509, 0.5]], "relaxed_in": "r²SCAN", "before_relaxation": {"source": "a guess, made by putting other elements into another crystal's structure, and relaxing or resizing it with learned potentials", "space_group": "Pbam", "cell": {"a": 5.656, "b": 11.321, "c": 3.957}, "sites": [["Hf", "4g", 0.2404, 0.1218, 0], ["Ru", "2b", 0, 0, 0.5], ["Pt", "2d", 0, 0.5, 0.5], ["Pt", "4g", 0.2456, 0.3758, 0], ["Pt", "4h", 0.0069, 0.7518, 0.5]]}}, "values": {"formation_energy_eV_per_atom": -1.023, "energy_above_hull_meV_per_atom": 7, "cohesive_energy_eV_per_atom": 6.95, "band_gap_eV": 0.0, "states_at_fermi_level_per_eV_per_atom": 0.56, "unenhanced_sommerfeld_coefficient_mJ_per_K2_per_mol_of_atoms": 1.32, "density_g_per_cm3": 18.78, "volume_Å3_per_atom": 15.84, "magnetic_order": "none", "formation_energy_with_spin_orbit_eV_per_atom": -1.005, "band_gap_with_spin_orbit_eV": 0.0, "states_at_fermi_level_with_spin_orbit_per_eV_per_atom": 0.56, "dimensions_of_bonding": 3, "is_polar": false, "nearest_neighbours_Å": {"Hf–Pt": 2.77, "Hf–Ru": 2.77, "Pt–Pt": 2.8}, "neighbours": {"Hf": "2 Ru at 2.77 Å and 10 Pt at 2.77 to 2.89 Å [cuboctahedron]", "Ru": "4 Hf at 2.77 Å and 8 Pt (4 at 2.81, 2 at 2.82 and 2 at 2.83 Å) [cuboctahedron]", "Pt1": "6 Pt (4 at 2.80 and 2 at 2.84 Å), 4 Hf at 2.82 Å and 2 Ru at 2.83 Å [cuboctahedron]", "Pt2": "4 Hf at 2.77 to 2.89 Å, 6 Pt (4 at 2.80 and 2 at 2.84 Å) and 2 Ru at 2.81 Å [cuboctahedron]", "Pt3": "7 Pt (2 at 2.80, 2 at 2.83 and 3 at 2.84 Å), 4 Hf (2 at 2.82 and 2 at 2.85 Å) and 1 Ru at 2.82 Å [cuboctahedron]"}, "shortest_distances_of_other_pairs_Å": {"Hf–Hf": 3.86, "Ru–Ru": 3.96}, "lowest_mixture_of_other_formulas": [{"formula": "HfPt3", "space_group": "P6_3/mmc", "share_of_atoms": 0.833, "formation_energy_eV_per_atom": -1.15, "structure_is_from": "the Materials Project"}, {"formula": "HfRu", "space_group": "Pm-3m", "share_of_atoms": 0.083, "formation_energy_eV_per_atom": -0.864, "structure_is_from": "the Materials Project"}, {"formula": "Ru", "share_of_atoms": 0.083}], "energy_above_that_mixture_meV_per_atom": 7}, "notes_on_the_results": {"notes": ["The relaxed crystal is itself among the listed phases, one built by analogy with a form of Hf₂RhPt₅.", "No lower state came from starting with parallel or opposed spins."]}, "run_times": {"relaxation_and_ground_state": ["The learned potential PET-MAD, first guess at the structure, which DFT may not use (16 atoms): 13 s on 4 vCPUs (AMD EPYC).", "Our DFT code, r²SCAN single point, 5 runs (16 atoms): from 31 s (192 k-points, light settings) to 44 s (160 k-points, light settings) on 4 vCPUs (Intel Xeon), summing to 3.1 min.", "Our DFT code, r²SCAN single point, 9 runs: from 9 s (16 atoms, 140 k-points, spin-polarised, light settings) to 1.9 min (32 atoms, 84 k-points, spin-polarised, light settings) on 16 vCPUs, summing to 5.7 min.", "Our DFT code, r²SCAN relaxation (16 atoms, 160 k-points, 5 steps): 19 s on 16 vCPUs (Intel Xeon).", "Our DFT code, r²SCAN single point with band energies (16 atoms, 180 k-points, bands at 153 k-points): 23 s on 16 vCPUs (Intel Xeon).", "Our DFT code, r²SCAN single point with density of states (16 atoms, 72 k-points, 576-point k-mesh for the density of states): 27 s on 16 vCPUs (Intel Xeon).", "Our DFT code, r²SCAN+SOC single point with density of states (16 atoms, 72 k-points, 576-point k-mesh for the density of states): 63 s on 16 vCPUs (Intel Xeon).", "Together these used 2.3 vCPU-hours."]}}